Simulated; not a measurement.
{"formula": "ZnS", "space_group": "F-43m", "property": "a dopant's or impurity's charge states, levels and formation energy", "of": {"defect": "interstitial Ar"}, "series": ["Guests between the atoms in ZnS (F-43m)", "Ar between the atoms in different crystals"], "results": {"r²SCAN": {"method": {"name": "r²SCAN supercell at one k-point, searched from several starting structures in PBEsol, corrected for its size, and set against HSE06's band edges, with the energies of the states that are stable or nearly so from a larger supercell of 128 atoms", "program": "VASP 6.6.1 for the supercells and the alignment of the band edges, and our DFT code for the host's permittivities, gap in HSE06 and competing phases, with our own scripts for the search, the relaxations and the size correction", "known_error": "As it's run here, against 10 measured levels of interstitials (all in Si or Ge), this method was 0.08 eV off on average, or 7% of the gap (18% at worst), where guessing mid-gap is 27% off. Any that it didn't find in the gap (2) count as at its edge. That passed our mark. The tests of the method as it's run here weren't blind: the calculation, and our rules for which values count, were refined after results on those cases had been seen, though nothing was fitted to them. Formation energies were checked only for 8 interstitial 3d metals in Si, and were 0.43 eV (16%) from measured ones on average, and mostly too low.", "formation_energies": "They are VASP's, all lowered by 0.04 eV, which is our DFT code's difference from it on single points at a charge of 0, each with its own elements. That is because VASP's PAW files here are lighter."}, "values": {"host_band_gap_in_HSE06_eV": 3.38, "stable_charges": [2, 0], "transition_levels": [{"charges": "+2/0", "above_valence_band_eV": 1.14, "below_conduction_band_eV": 2.24}], "formation_energy_with_fermi_level_at_valence_band_top_eV": {"+2": 2.58, "+1": 3.98, "0": 4.86}, "formation_energy_with_fermi_level_in_mid_gap_eV": 4.86, "growth_for_these_energies": {"favours_the_defect": "most", "chemical_potentials_from_elements_at_0_K_eV": {"Ar": 0.0}, "in_equilibrium_with": ["elemental Ar"]}, "capture_of_a_carrier": {"charge_before": 2, "captures": "electron", "zero_phonon_line_eV": 1.98, "relaxation_energy_eV": null, "mean_phonon_energy_meV": null, "huang_rhys_factor": null, "classical_barrier_to_nonradiative_capture_eV": null, "emission_peak_if_radiative_eV": null, "emission_width_at_300_K_eV": null}}, "bader_charges": {"method": "Bader's partition of r²SCAN's density in our DFT code, on VASP's structures and spins, in units of e. They are usually much smaller than formal charges.", "by_the_cell's_charge": {"+2": {"guest": -0.03, "nearest_neighbours": [{"element": "Zn", "count": 3, "mean_charge": 0.98, "in_the_perfect_crystal": 0.97}, {"element": "S", "count": 1, "mean_charge": -0.46, "in_the_perfect_crystal": -0.97}]}, "0": {"guest": -0.1, "nearest_neighbours": [{"element": "Zn", "count": 4, "mean_charge": 0.99, "in_the_perfect_crystal": 0.97}, {"element": "S", "count": 6, "mean_charge": -0.98, "in_the_perfect_crystal": -0.97}]}}}, "second_code": {"method": "Our DFT code repeated the stable states in r²SCAN as single points on VASP's structures and spins, with its own PAW files and its own energies of the elements. It then searched each for a lower electronic state, with the spin free and the atoms held. The structures, the band edges, any change in a larger supercell and any hydrogen-like estimate are taken from the first calculation, so those aren't checked.", "levels_above_valence_band": {"(+2/0)": {"VASP_eV": 1.14, "dft_eV": 1.13, "difference_as_percent_of_the_gap": -0.3}}, "formation_energy_from_the_elements_in_mid_gap": {"VASP_eV": 4.89, "dft_eV": 4.86, "difference_as_percent": -0.7}, "search_by_charge": {"+2": "It found no state more than 0.05 eV lower.", "0": "It found no state more than 0.05 eV lower."}}}, "HSE06": {"method": {"name": "HSE06 supercell at one k-point, with the atoms relaxed from where r²SCAN left them after a search in PBEsol, and corrected for its size, with r²SCAN's changes of energy in a larger supercell of 128 atoms", "program": "Our DFT code, after the semilocal runs in VASP 6.6.1, with our own scripts for the search, the relaxations and the size correction", "known_error": "As it's run here, against 9 measured levels of interstitials (all in Si or Ge), this method was 0.13 eV off on average, or 12% of the gap (28% at worst), where guessing mid-gap is 26% off. Any that it didn't find in the gap (2) count as at its edge. That missed our pass mark, since it lacked over a fifth of the levels. It gave no value for 1 more. The tests of the method as it's run here weren't blind: the calculation, and our rules for which values count, were refined after results on those cases had been seen, though nothing was fitted to them."}, "values": {"host_band_gap_eV": 3.38, "stable_charges": [2, 0], "transition_levels": [{"charges": "+2/0", "above_valence_band_eV": 1.15, "below_conduction_band_eV": 2.23}]}}, "DD-RSH-CAM": {"method": {"name": "DD-RSH-CAM supercell at one k-point, with the atoms relaxed from where r²SCAN left them after a search in PBEsol, and corrected for its size, with r²SCAN's changes of energy in a larger supercell of 128 atoms", "program": "Our DFT code, after the semilocal runs in VASP 6.6.1, with our own scripts for the search, the relaxations and the size correction", "known_error": "As it's run here, against 9 measured levels of interstitials (all in Si or Ge), this method was 0.23 eV off on average, or 20% of the gap (54% at worst), and mostly too high, where guessing mid-gap is 26% off. Any that it didn't find in the gap (2) count as at its edge. That missed our pass mark, since it lacked over a fifth of the levels. It gave no value for 1 more. The tests of the method as it's run here weren't blind: the calculation, and our rules for which values count, were refined after results on those cases had been seen, though nothing was fitted to them."}, "values": {"host_band_gap_eV": 4.09, "stable_charges": [2, 0], "transition_levels": [{"charges": "+2/0", "above_valence_band_eV": 1.49, "below_conduction_band_eV": 2.61}]}}}, "agreement": "The functionals r²SCAN, HSE06 and DD-RSH-CAM agree that this defect can turn positive (a donor level), and that it is stable at a charge of +2 and 0. A level counts here however deep it is, and needn't dope the crystal. The one level that can be compared is (+2/0): r²SCAN, HSE06 and DD-RSH-CAM put it 34%, 34% and 36% of the way up their gaps, and differ by 2% of the gap. These results aren't independent: the hybrids start from r²SCAN's structures and spins, or from each other's, and try no other charge, and r²SCAN takes HSE06's band edges.", "formation_energy_from_the_elements_in_mid_gap": {"about": "The guest comes from its element at 0 K, and any atom that it replaces returns to its own, so no compound limits their chemical potentials. The Fermi level is in the middle of HSE06's gap, and each method has its own lowest charge there. The elements have r²SCAN's structures and magnetic orders in each method, but for weak moments and moves worth under 0.05 eV, and any change that r²SCAN found in a larger supercell is added in each. Unless it's noted otherwise, the r²SCAN and rev-vdW-DF2 values are VASP's, shifted by our DFT code's difference from it on single points in r²SCAN. The HSE06 value comes from the same code and supercells as its levels, with no dispersion forces. The rev-vdW-DF2 value comes from single points in VASP on r²SCAN's structures and spins, at each charge within 0.5 eV of the lowest in r²SCAN. HSE06's and rev-vdW-DF2's formation energies haven't been checked against measurements.", "r²SCAN": {"program": "VASP, shifted towards our DFT code", "charge": 0, "energy_eV": 4.86}, "HSE06": {"program": "our DFT code", "charge": 0, "energy_eV": 5.06, "by_charge_with_fermi_level_at_valence_band_top_eV": {"+2": 2.76, "0": 5.06}}, "rev-vdW-DF2": {"program": "VASP, shifted towards our DFT code", "charge": 0, "energy_eV": 4.6}, "agreement": {"on_the_sign": "they agree", "spread_eV": 0.46, "spread_as_percent_of_the_mean_size": 10}}, "explaining_quantities": {"about": "These are for the first supercell, and the charges that came out stable, except those whose energy is only an estimate. Each functional relaxes from the last one's structure, and stops once it's predicted to gain under 8 meV more (16 in r²SCAN, after its first step), so distances may be a few hundredths of an Å off its own minimum, or still the last one's. One k-point can split bonds that should be equal, by as much as 6% for a soft centre in a narrow gap, and so a splitting of that size doesn't show a real distortion. A guest's move off its site may be false too. Orbitals are Kohn–Sham ones at the supercell's one k-point, which misses the band edges, and count from that functional's own valence-band top with no correction for the cell's charge, so they aren't transition levels. The nearest atoms needn't all be bonded.", "host_band_edges_on_r²SCAN's_structure_with_the_mean_potentials_aligned": {"r²SCAN": {"valence_band_top_eV": 0.0, "conduction_band_bottom_eV": 2.7}, "HSE06": {"valence_band_top_eV": -0.45, "conduction_band_bottom_eV": 2.92}}, "host_static_permittivity_in_r²SCAN_principal_values": [8.5, 8.5, 8.5], "r²SCAN": {"moments_and_shares": "within VASP's atomic spheres", "by_charge": {"+2": {"no_atom_moved_in_this_functional": true, "nearest_atoms_Å": {"Zn": [2.55, 2.93, 2.94], "S": [2.7, 3.11]}, "largest_move_of_a_host_atom_Å": 1.69, "the_cell's_moment_μB": 0, "highest_filled_orbital": {"eV": -0.2, "percent_on_the_guest": 0}, "lowest_empty_orbital": {"eV": 3.07, "percent_on_the_guest": 8}}, "0": {"no_atom_moved_in_this_functional": true, "nearest_atoms_Å": {"Zn": [2.51, 2.51, 2.52, 2.52], "S": [2.82, 2.83, 2.83, 2.83, 2.83, 2.83]}, "largest_move_of_a_host_atom_Å": 0.19, "the_cell's_moment_μB": 0, "highest_filled_orbital": {"eV": -0.02, "percent_on_the_guest": 1}, "lowest_empty_orbital": {"eV": 3.63, "percent_on_the_guest": 0}}}}, "HSE06": {"moments_and_shares": "Hirshfeld's and Voronoi's, in our DFT code", "by_charge": {"+2": {"nearest_atoms_Å": {"Zn": [2.53, 2.92, 2.93], "S": [2.71, 3.14]}, "largest_move_of_a_host_atom_Å": 1.71, "the_cell's_moment_μB": 0, "highest_filled_orbital": {"eV": -0.24, "percent_on_the_guest": 0}, "lowest_empty_orbital": {"eV": 4.0, "percent_on_the_guest": 1}}, "0": {"no_atom_moved_in_this_functional": true, "nearest_atoms_Å": {"Zn": [2.51, 2.51, 2.52, 2.52], "S": [2.82, 2.83, 2.83, 2.83, 2.83, 2.83]}, "largest_move_of_a_host_atom_Å": 0.19, "the_cell's_moment_μB": 0, "highest_filled_orbital": {"eV": -0.05, "percent_on_the_guest": 1}, "lowest_empty_orbital": {"eV": 4.36, "percent_on_the_guest": 0}}}}, "DD-RSH-CAM": {"moments_and_shares": "Hirshfeld's and Voronoi's, in our DFT code", "by_charge": {"+2": {"nearest_atoms_Å": {"Zn": [2.52, 2.91, 2.91], "S": [2.7]}, "largest_move_of_a_host_atom_Å": 1.69, "the_cell's_moment_μB": 0, "highest_filled_orbital": {"eV": -0.25, "percent_on_the_guest": 0}, "lowest_empty_orbital": {"eV": 4.72, "percent_on_the_guest": 0}}, "0": {"nearest_atoms_Å": {"Zn": [2.49, 2.49, 2.5, 2.5], "S": [2.82, 2.82, 2.82, 2.82, 2.82, 2.82]}, "largest_move_of_a_host_atom_Å": 0.17, "the_cell's_moment_μB": 0, "highest_filled_orbital": {"eV": -0.06, "percent_on_the_guest": 1}, "lowest_empty_orbital": {"eV": 5.12, "percent_on_the_guest": 0}}}}}, "structure": {"host": {"relaxed_in": "r²SCAN", "relaxed_by": "our DFT code", "cell": {"a": 5.39}, "sites": [["Zn", "4a", 0, 0, 0], ["S", "4c", 0.25, 0.25, 0.25]], "starting_structure": "a measured one from the Crystallography Open Database"}, "defect_in_r²SCAN": {"supercell_vectors_Å": [[-8.085, 0.0, 8.085], [0.0, 8.085, 8.085], [-8.085, 8.085, 0.0]], "the_16_nearest_atoms_from_the_guest_by_charge_Å": {"+2": [["Zn", 1.2, 1.91, -1.18], ["S", -1.89, -0.11, 1.93], ["Zn", -2.45, -1.46, -0.69], ["Zn", 0.68, -1.44, 2.47], ["S", 2.21, 0.11, -2.19], ["S", -0.74, -2.5, -1.87], ["S", 1.89, -2.49, 0.77], ["S", -0.72, 2.79, -1.97], ["S", 2.0, 2.78, 0.74], ["Zn", -2.03, 2.11, 2.06], ["Zn", 0.61, -1.22, -3.32], ["Zn", 3.34, -1.22, -0.59], ["S", -3.44, 0.15, -1.92], ["S", 1.95, 0.15, 3.46], ["Zn", 0.59, -3.92, -0.56], ["Zn", -2.05, 1.42, -3.32]], "0": [["Zn", -1.45, 1.46, -1.44], ["Zn", 1.45, 1.46, 1.44], ["Zn", 1.45, -1.44, -1.47], ["Zn", -1.46, -1.45, 1.46], ["S", 2.82, -0.01, -0.01], ["S", 0.0, -2.83, 0.0], ["S", 0.0, -0.01, 2.83], ["S", 0.01, -0.01, -2.83], ["S", -2.83, -0.01, 0.01], ["S", 0.0, 2.83, 0.0], ["Zn", 4.06, -1.36, 1.36], ["Zn", 1.36, -4.07, 1.36], ["Zn", 1.36, -1.36, 4.06], ["Zn", -4.07, -1.36, -1.36], ["Zn", -1.36, -4.07, -1.36], ["Zn", -1.36, -1.36, -4.07]]}}}, "notes": {"on all the methods": ["Where this defect is positive, the Ar atom itself probably stays neutral, and the carriers lie mostly on the host's atoms, so those levels aren't Ar's own. It wasn't tested whether the same distortion would hold them without the Ar, and no barrier to it was calculated.", "Charges from +2 to −2 were calculated, in a supercell of 54 atoms whose images lie 11.4 Å apart. There, at one mean-value k-point, away from Γ, VASP relaxed 95 defect structures with PBEsol, and then, with r²SCAN, the best at each charge that the defect held. A relaxation stops, often at its first step in the second functional, once it is predicted to gain under 4 meV more in the first or 8 meV in the second (16 after its first step), and that gain is counted. One that runs out of steps may have up to 50 meV left. The size correction (after Kumagai and Oba) uses a static permittivity of 8.5. Of the structures in PBEsol, 72 began from random places, at charges of +2, +1 and 0, and one of these came to no usable end. An earlier best structure at each such charge was also relaxed further in PBEsol, towards a tolerance of 0.2 meV. Where PBEsol left other forms near the best there, the lowest few were relaxed in r²SCAN too. Last, five in PBEsol began from the best structure of a nearby charge. That stage found no clearly lower state that is counted.", "Only its likeliest places and some random ones were calculated, so a lower one may have been missed.", "A guest that takes a host atom's site, and leaves that atom between the others, can count as this defect too, but the search often misses such forms. The values aren't compared with those of the two as separate defects, which may cost less.", "Only the nearest neighbours are listed, so longer bonds may be left out.", "Every value leaves out spin–orbit coupling, which in r²SCAN narrows the host's gap by 0.02 eV (1%).", "The host was relaxed with its symmetry kept. On a coarser k-mesh that both codes took, VASP's gap with the supercell's PAW files differs from our DFT code's in HSE06 by −0.023 eV (−0.7%), and in DD-RSH-CAM by −0.018 eV (−0.4%).", "DD-RSH-CAM's share of exact exchange comes from the electronic permittivity in r²SCAN, and wasn't made self-consistent. Fitted to the screening in the random-phase approximation on r²SCAN's bands, its inverse range is 1.30 Å⁻¹.", "The search can still miss a lower structure. In 91 settled defects of a random sample, twelve further random starting structures at each charge that they held lowered the least energy at some Fermi level by over 0.1 eV in 11, in r²SCAN's first supercell. The median of those falls was 0.4 eV (17% of the gap), and the largest 1.9 eV. Counting unstable charges too, 27 of 424 states fell by over 0.1 eV. This record's search had one more round than was tested there, and how often that still misses a structure wasn't measured.", "To scale any error here, 0.1 eV is 3% of this crystal's gap in HSE06. The tests and other runs of ours that the methods' notes cite mostly used earlier builds of the programs."], "on r²SCAN": ["Aligned by the mean electrostatic potential, HSE06's valence-band top lies 0.45 eV below r²SCAN's, and its conduction-band bottom 0.22 eV above r²SCAN's, whose gap is 2.70 eV with the supercell's settings. Unless it is said below, a deep level stays put while those edges move, so its depth changes by that edge's shift.", "With r²SCAN, VASP also relaxed the states that are stable or nearly so in a larger supercell, of 128 atoms whose images lie 15.2 Å apart, and corrected them likewise. That changed their energies by −0.05 eV at +2, −0.09 eV at +1 and −0.10 eV at 0. The results include those changes, while the structures and the relaxation that follows a capture are the first cell's. Any other charge takes the change of the nearest one that was repeated. Counting from the valence-band top, the first cell alone gave (+2/0) at 1.17 eV. A still larger cell might move the formation energy by up to as much again, either way.", "The level (+2/0) takes more than one electron at once (negative U), and there the charge +1 lies 0.26 eV higher.", "At a charge of 0, it has 4 Zn at 2.52 Å and 6 S at 2.83 Å. At a charge of +2, it has 3 Zn at 2.55 to 2.94 Å and 1 S at 2.70 Å, and one S atom has moved 1.7 Å away from it, and two S have formed a bond of 2.10 Å.", "At a charge of +2 the defect can capture an electron from the conduction-band bottom, which frees 1.98 eV. The atoms then move, by 7.3 amu^½ Å in mass-weighted distance. Any error in HSE06's gap passes into these energies. This capture is at the level (+2/+1), 1.40 eV above the valence-band top and 1.98 eV below the conduction-band bottom. That isn't among the levels above, since the state at a charge of +1 misses being stable by 0.26 eV where it comes nearest. In that state, with one unpaired electron and 71% of the atoms' spin on two S, it has 1 Zn at 2.42 Å and 2 S at 2.58 to 2.82 Å, and one S atom has moved 1.2 Å away from it. With the atoms held, the captured electron's level lies near its band as the supercell's own run has that, which needn't be at the edge from which these energies count. So it may be mixed with that band's states, which would weaken the forces, and the relaxation energy, the phonons' energy, the Huang–Rhys factor, the barrier and any emission aren't settled. In our tests of an earlier version of this method in GaN, emission peaks were 0.15 to 0.9 eV too low, or 4 to 26% of its gap.", "HSE06 often makes so wide a gap too narrow, by a few tenths of an eV or, in the widest, by over 2 eV, so levels may lie further from one edge or both than is given, and one just inside the true gap may be missed. The edges' error also passes into the formation energies of charged states, and of those with a shallow or localised carrier.", "The chemical potentials rest on energies at 0 K in r²SCAN, by our DFT code, of the elements, the host and any competing phases, each relaxed within its symmetry and searched for lower magnetic states in small cells. Those phases were picked from lists of known and predicted crystals by earlier calculations and learned potentials' estimates, so one may have been missed. Unmeasured cells that seem to be only the host with a little of the guest weren't counted."], "on HSE06": ["Our DFT code then relaxed the perfect cell and three of the defect's structures in HSE06, on the same lattice. The perfect cell's atoms hardly moved. The valence-band top is the perfect cell's highest level, moved by HSE06's step from its k-point to the true top, and the gap of 3.4 eV is HSE06's by our DFT code.", "At each structure's end our DFT code searched for a lower electronic state, with the net spin free. The atoms were held in that search, so it can miss a state that is lower only once they have moved. For the states that count it found none more than 0.03 eV lower.", "With r²SCAN, VASP also relaxed the states that are stable or nearly so in a larger supercell, of 128 atoms whose images lie 15.2 Å apart, and corrected them likewise. That changed their energies by −0.05 eV at +2, −0.09 eV at +1 and −0.10 eV at 0. HSE06 wasn't run in that cell, and its energies at those charges are given the same changes. Any other charge takes the change of the nearest one that was repeated.", "As the Fermi level rises through the gap, the defect's charge goes from +2 to 0. (+2/0) lies 1.15 eV above the valence-band top and 2.23 eV below the conduction-band bottom. It takes more than one electron at once (negative U), and there the charge +1 lies 0.34 eV higher. No negative state was found to be stable in the gap.", "Counting from the valence-band top, the study from r²SCAN's energies, in the same gap, has (+2/0) at 1.14 eV.", "At a charge of 0, it has 4 Zn at 2.52 Å and 6 S at 2.83 Å. At a charge of +2, it has 3 Zn at 2.53 to 2.93 Å and 1 S at 2.71 Å, and one S atom has moved 1.7 Å away from it, and two S have formed a bond of 2.08 Å.", "The defect's own relaxation in HSE06 gained 0.01 eV at +2, 0.01 eV at +1 and 0.00 eV at 0.", "The following capture's numbers are only for information, and aren't settled, since one of its two states isn't counted as stable. At a charge of +2 the defect can capture an electron from the conduction-band bottom, which frees 1.89 eV. The atoms then move, by 7.2 amu^½ Å in mass-weighted distance, and give 1.95 eV to phonons, which is more than that, so it gives off no light. Of that relaxation, 0.13 eV is the correction for the cell's size, mostly for the ions' polarisation beyond it. The motion and its forces are only those within the cell. By the forces that set off that motion, the phonons' mean energy is 9 meV, and so the Huang–Rhys factor is 207. The two states' parabolas cross 0.00 eV up, which is the classical barrier to capture without light. Any error in HSE06's gap passes into these energies. This capture is at the level (+2/+1), 1.49 eV above the valence-band top and 1.89 eV below the conduction-band bottom. That isn't among the levels above, since the state at a charge of +1 misses being stable by 0.34 eV where it comes nearest. In that state, with one unpaired electron and 72% of the atoms' spin on two S, it has 1 Zn at 2.41 Å and 2 S at 2.58 to 2.80 Å, and one S atom has moved 1.2 Å away from it.", "HSE06 often makes so wide a gap too narrow, by a few tenths of an eV or, in the widest, by over 2 eV, so levels may lie further from one edge or both than is given, and one just inside the true gap may be missed."], "on DD-RSH-CAM": ["Our DFT code then relaxed the perfect cell and three of the defect's structures in DD-RSH-CAM, on the same lattice. The perfect cell's atoms hardly moved. The valence-band top is the perfect cell's highest level, moved by DD-RSH-CAM's step from its k-point to the true top, and the gap of 4.1 eV is DD-RSH-CAM's by our DFT code. DD-RSH-CAM's share of exact exchange falls from 100% at short range to 18% at long range, which is the inverse of the crystal's electronic permittivity, and is half way between at 0.4 Å.", "At each structure's end our DFT code searched for a lower electronic state, with the net spin free. The atoms were held in that search, so it can miss a state that is lower only once they have moved. For the states that count it found none more than 0.03 eV lower.", "With r²SCAN, VASP also relaxed the states that are stable or nearly so in a larger supercell, of 128 atoms whose images lie 15.2 Å apart, and corrected them likewise. That changed their energies by −0.05 eV at +2, −0.09 eV at +1 and −0.10 eV at 0. DD-RSH-CAM wasn't run in that cell, and its energies at those charges are given the same changes. Any other charge takes the change of the nearest one that was repeated.", "As the Fermi level rises through the gap, the defect's charge goes from +2 to 0. (+2/0) lies 1.49 eV above the valence-band top and 2.61 eV below the conduction-band bottom. It takes more than one electron at once (negative U), and there the charge +1 lies 0.38 eV higher. No negative state was found to be stable in the gap.", "Counting from the valence-band top, the study from r²SCAN's energies, in HSE06's gap of 3.4 eV, has (+2/0) at 1.14 eV. That puts (+2/0) 2.24 eV below HSE06's conduction-band bottom.", "At a charge of 0, it has 4 Zn at 2.50 Å and 6 S at 2.82 Å. At a charge of +2, it has 3 Zn at 2.52 to 2.91 Å and 1 S at 2.70 Å, and one S atom has moved 1.7 Å away from it, and two S have formed a bond of 2.06 Å.", "The defect's own relaxation in DD-RSH-CAM gained 0.03 eV at +2, 0.02 eV at +1 and 0.01 eV at 0.", "The following capture's numbers are only for information, and aren't settled, since one of its two states isn't counted as stable. At a charge of +2 the defect can capture an electron from the conduction-band bottom, which frees 2.23 eV. Its luminescence isn't settled, since a carrier has a wide orbital, which in so small a cell gains too much by exchange with itself, so these numbers are only for information. The atoms then move, by 7.0 amu^½ Å in mass-weighted distance, and give 2.07 eV to phonons, so the emission peaks at 0.16 eV. Of that relaxation, 0.14 eV is the correction for the cell's size, mostly for the ions' polarisation beyond it. The motion and its forces are only those within the cell. By the forces that set off that motion, the phonons' mean energy is 10 meV, and so the Huang–Rhys factor is 207. That makes the band 0.34 eV wide at half its height in the cold, and 0.78 eV at 300 K. The two states' parabolas cross 0.00 eV up, which is the classical barrier to capture without light. Any error in DD-RSH-CAM's gap passes into these energies. This capture is at the level (+2/+1), 1.86 eV above the valence-band top and 2.23 eV below the conduction-band bottom. That isn't among the levels above, since the state at a charge of +1 misses being stable by 0.38 eV where it comes nearest. In that state, with one unpaired electron and 74% of the atoms' spin on two S, it has 1 Zn at 2.41 Å and 2 S at 2.58 to 2.82 Å, and one S atom has moved 1.2 Å away from it."]}, "run_times": ["HSE06 single point, with a search for lower states, in our DFT code, 2 runs (54 to 55 atoms): 101 to 492 s each on 8 vCPUs (AMD EPYC, Intel Xeon).", "HSE06 relaxation, with a search for lower states, in our DFT code, 4 runs (54 to 55 atoms): 49 to 930 s each on 8 vCPUs (AMD EPYC, Intel Xeon).", "HSE06 band edges of the host in our DFT code (2 atoms): 5 s on 16 vCPUs (AMD EPYC).", "DD-RSH-CAM single point, with a search for lower states, in our DFT code, 2 runs (54 to 55 atoms): 145 to 444 s each on 8 vCPUs (AMD EPYC).", "DD-RSH-CAM relaxation, with a search for lower states, in our DFT code, 4 runs (54 to 55 atoms): 76 to 505 s each on 8 vCPUs (AMD EPYC, Intel Xeon).", "DD-RSH-CAM band edges of the host in our DFT code (2 atoms): 6 s on 16 vCPUs (AMD EPYC).", "HSE06 single point of a reference in our DFT code (1 atoms): 5 s on 8 vCPUs (AMD EPYC).", "r²SCAN single point, with a search for lower states, in our DFT code, 3 runs (54 to 55 atoms): 28 to 119 s each on 8 vCPUs (Intel Xeon).", "r²SCAN single point of a reference in our DFT code (1 atoms): 5 s on 8 vCPUs (AMD EPYC)."]}